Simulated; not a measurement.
{"formula": "Zr3SbSe8", "space_group": "R-3m", "property": "plasma frequency and Fermi velocity", "method": {"name": "r²SCAN+rVV10", "program": "The DFT code and BoltzTraP2 26.3.1", "known_error": "In our tests on 28 metals, its plasma frequencies missed the measured ones by 13% in the median and were mostly too high, most of all in the magnets Fe and FeSn, at 1.7 and 2.6 times the measured."}, "notes": ["BoltzTraP2 interpolated the bands from 476 irreducible k-points. The sums over the Fermi surface are at 300 K, without spin–orbit coupling. The plasma frequency is Drude's, unscreened. All electrons are taken to have one mean free path λ, which isn't calculated. Correlations that make electrons heavier are left out."], "structure": {"cell": {"a": 7.674, "c": 18.821}, "sites": [["Zr", "9d", 0.5, 0, 0.5], ["Sb", "3b", 0, 0, 0.5], ["Se", "6c", 0, 0, 0.249], ["Se", "18h", 0.1642, 0.8358, 0.0836]], "relaxed_in": "r²SCAN+rVV10", "starting_structure": "a calculated one from the Alexandria database"}, "values": {"plasma_frequency_eV": 1.78, "rms_fermi_velocity_1e5_m_per_s": 4.26, "resistivity_times_mean_free_path_1e-16_ohm_m2": 68.1, "lowest_plasma_frequency_eV": 0.45, "highest_plasma_frequency_eV": 2.16, "resistivity_times_mean_free_path_along_best_axis_1e-16_ohm_m2": 46.5, "resistivity_times_mean_free_path_along_worst_axis_1e-16_ohm_m2": 934}, "ground_state": {"method": "r²SCAN+rVV10", "program": "dft", "energy_above_hull_meV_per_atom": 51, "magnetic_order": "none"}, "notes_on_the_results": {"notes": ["The plasma frequency is 2.16 eV in the ab plane and 0.45 along c, with a root mean square of 1.78. On their own k-mesh, these sums have 0.18 states per eV and atom at the Fermi level.", "The resistivity times λ is 46.5 × 10⁻¹⁶ Ω m² in the ab plane and 934 along c, with a harmonic mean of 68.1.", "The remaining notes are on the crystal's structure and ground state.", "The crystal's relaxation began in space group C2/m with 12 atoms in the primitive cell, and ended within 0.03 Å of the higher symmetry of space group R-3m.", "The ground state's Fermi level lies about 0.3 eV below a gap of about 0.5 eV, with 1 hole between them for every 12 atoms."]}, "run_times": {"this_property": ["r²SCAN+rVV10 single point with band energies, 5 runs (12 atoms, 5×5×5 k-mesh): from 12 s (bands at 68 k-points) to 26 s (bands at 476 k-points) on 16 vCPUs (AMD EPYC), summing to 97 s.", "BoltzTraP2, band interpolation and Boltzmann transport, 3 runs (12 atoms, 3 bands): from 2 s (68 irreducible k-points) to 2 s (476 irreducible k-points) on 4 vCPUs (Intel Xeon), summing to 6 s.", "Together these used 26 vCPU-minutes."]}}